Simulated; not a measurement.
{"formula": "C7H9CuIN", "space_group": "C2/c", "property": "relaxed structure and formation energy", "method": {"name": "r²SCAN+rVV10", "program": "dft", "known_error": "On molecular and organic crystals with hydrogen in our tests, none with a Hubbard U, it put 14 formation energies 0.1 eV per atom below their measured enthalpies, and made volumes 5% too small, on average. Its competing phases and elements may have used any of our builds. Put on one zero, their energies agreed within 0.13 meV per atom in nine of ten, but about one magnetic run in fifty ended in another state."}, "notes": ["The values with spin–orbit coupling rest on a further run, with no atom moved. All the others leave it out.", "The hull is built from a list of measured and predicted phases of these elements, in the same method. Most of those were relaxed by a learned potential and then loosely by DFT, which in a few left the potential's cell as it was.", "In our tests the cohesive energies of 22 transition metals missed by 0.4 eV per atom on average, and a compound carries its elements' errors in proportion.", "The formation energy leaves out zero-point energy, which matters with so much hydrogen.", "An organic compound can lie far above the hull and still keep, since its bonds change only over high barriers.", "The groups are judged by their atoms' distances, and leave out bonds to metals.", "A label such as H1 counts that element's sites, in the structure's order.", "The formation energy is relative to N₂ molecules, H₂ molecules, fcc Cu, graphite and solid I₂.", "Our list of phases has no other structure of this formula, so none was compared.", "r²SCAN binds monovalent Cu in halides too weakly against divalent Cu and the metal, by 0.3 to 0.5 eV for each Cu atom in our tests against measurement. So it makes the real CuCl, CuBr and CuI unstable, and halides with less Cu too stable.", "r²SCAN+rVV10 puts Cu's and Ag's filled d levels too high, so such a compound's gap is typically 0.6 to 1.1 eV too narrow, and can close."], "structure": {"cell": {"a": 13.51, "b": 15.188, "c": 8.094, "beta": 99.2}, "sites": [["N", "8f", 0.098, 0.1901, 0.0574], ["H", "8f", 0.1124, 0.4047, 0.3417], ["H", "8f", 0.0728, 0.3142, 0.5777], ["H", "8f", 0.0959, 0.2488, 0.2868], ["H", "8f", 0.1046, 0.1425, 0.8204], ["H", "8f", 0.0751, 0.4736, 0.1659], ["H", "8f", 0.1549, 0.4196, 0.8922], ["H", "8f", 0.2013, 0.3393, 0.6372], ["H", "8f", 0.2032, 0.4529, 0.2343], ["H", "8f", 0.1618, 0.2284, 0.6002], ["Cu", "8f", 0.0565, 0.0735, 0.1371], ["C", "8f", 0.1052, 0.2609, 0.1581], ["C", "8f", 0.1106, 0.2013, 0.8978], ["C", "8f", 0.1237, 0.3453, 0.1039], ["C", "8f", 0.1311, 0.2827, 0.8317], ["C", "8f", 0.1287, 0.423, 0.2184], ["C", "8f", 0.1377, 0.3551, 0.938], ["C", "8f", 0.1431, 0.2915, 0.652], ["I", "8f", 0.137, 0.0454, 0.4487]], "relaxed_in": "r²SCAN+rVV10", "before_relaxation": {"source": "a measured one from the Crystallography Open Database", "space_group": "C2/c", "cell": {"a": 14.102, "b": 15.392, "c": 8.233, "beta": 97.83}, "sites": [["N", "8f", 0.0945, 0.1868, 0.0402], ["H", "8f", 0.0816, 0.4185, 0.2666], ["H", "8f", 0.0836, 0.2802, 0.5807], ["H", "8f", 0.0983, 0.245, 0.2536], ["H", "8f", 0.0998, 0.1566, 0.8096], ["H", "8f", 0.1562, 0.4642, 0.1704], ["H", "8f", 0.1577, 0.4047, 0.9007], ["H", "8f", 0.1595, 0.3533, 0.6293], ["H", "8f", 0.1908, 0.397, 0.309], ["H", "8f", 0.1924, 0.2564, 0.6199], ["Cu", "8f", 0.0542, 0.0671, 0.1132], ["C", "8f", 0.106, 0.2547, 0.1447], ["C", "8f", 0.1074, 0.2027, 0.8833], ["C", "8f", 0.1293, 0.3374, 0.0991], ["C", "8f", 0.1316, 0.2815, 0.8272], ["C", "8f", 0.1406, 0.4112, 0.2222], ["C", "8f", 0.1418, 0.3499, 0.9365], ["C", "8f", 0.1428, 0.294, 0.6478], ["I", "8f", 0.133, 0.0473, 0.4258]]}}, "values": {"formation_energy_eV_per_atom": -0.1, "energy_above_hull_meV_per_atom": 143, "cohesive_energy_eV_per_atom": 4.59, "band_gap_eV": 1.53, "gap_is_direct": false, "least_direct_gap_eV": 1.54, "density_g_per_cm3": 2.41, "volume_Å3_per_atom": 10.79, "magnetic_order": "none", "formation_energy_with_spin_orbit_eV_per_atom": -0.098, "band_gap_with_spin_orbit_eV": 1.49, "least_direct_gap_with_spin_orbit_eV": 1.51, "covalent_groups_of_non_metals_per_formula_unit": {"C7H9N": 1}, "dimensions_of_bonding": 1, "is_polar": false, "nearest_neighbours_Å": {"H–C": 1.09, "N–C": 1.34, "C–C": 1.39, "N–Cu": 2.0, "Cu–I": 2.62}, "neighbours": {"N": "2 C at 1.34 Å (118° apart) and 1 Cu at 2.00 Å", "H1, H2, H3, H4, H5, H6, H7, H8 and H9": "1 C at 1.09 to 1.10 Å", "Cu": "1 N at 2.00 Å, 1 Cu at 2.56 Å and 3 I (1 at 2.62, 1 at 2.63 and 1 at 2.70 Å) [CuNI₃ tetrahedron, angles 102 to 118°]", "C1 and C2": "1 H at 1.09 Å, 1 N at 1.34 Å and 1 C at 1.39 Å (N–C–C 123°)", "C3 and C4": "3 C at 1.39 to 1.50 Å", "C5 and C7": "3 H at 1.09 to 1.10 Å and 1 C at 1.49 to 1.50 Å", "C6": "1 H at 1.09 Å and 2 C at 1.39 Å (C–C–C 120°)", "I": "3 Cu (1 at 2.62, 1 at 2.63 and 1 at 2.70 Å)"}, "shortest_distances_of_other_pairs_Å": {"Cu–C": 2.92}, "lowest_mixture_of_other_formulas": [{"formula": "CH4", "space_group": "I-43m", "share_of_atoms": 0.329, "formation_energy_eV_per_atom": -0.258, "structure_is_from": "the Materials Project"}, {"formula": "NH4I", "space_group": "P4/nmm", "share_of_atoms": 0.316, "formation_energy_eV_per_atom": -0.499, "structure_is_from": "the Materials Project"}, {"formula": "C", "share_of_atoms": 0.303}, {"formula": "Cu", "share_of_atoms": 0.053}], "energy_above_that_mixture_meV_per_atom": 143}, "measured": ["The calculation began from the structure of COD 7217323 (Kitada and Ishida, CrystEngComm, 2014, doi:10.1039/C4CE01231C)."], "notes_on_the_results": {"notes": ["DFT reaches this structure both by itself and after a learned potential has taken the relaxation's first steps. No distortion of lower symmetry was looked for, except any that an order of spins or orbitals brings, so the crystal may be unstable against one.", "Its volume ends 7% smaller than in the measured structure from which it began. The calculation leaves out thermal and zero-point expansion.", "Through its 1 N and 3 I, Cu shares edges with 2 Cu, and corners with 2 Cu (Cu–I–Cu 121°). That count leaves out C.", "The strongest bonds, judged by their lengths, form chains, and the shortest contact between those is H–H at 2.46 Å. Between atoms other than H it is C–C at 3.55 Å.", "No moments survive from a start with parallel spins.", "The band gap is indirect, from the zone-boundary point k = (0, 1, 0) to Γ. The least direct gap lies at Γ. Here k is in the reciprocal axes of the conventional cell."]}, "run_times": {"relaxation_and_ground_state": ["The learned potential PET-MAD, first guess at the structure, which DFT may not use (76 atoms): 76 s on 4 vCPUs (AMD EPYC).", "r²SCAN+rVV10 single point, 3 runs (76 atoms): from 11 s (8 k-points) to 17 s (12 k-points, spin-polarised) on 16 vCPUs (AMD EPYC), summing to 43 s.", "r²SCAN+rVV10 relaxation, 6 runs (76 atoms): from 12 s (12 k-points, 2 steps) to 79 s (12 k-points, 19 steps) on 16 vCPUs (AMD EPYC), summing to 3.8 min.", "r²SCAN+rVV10 single point with band energies, 2 runs (76 atoms, 12 k-points): 23 s (bands at 20 k-points) and 33 s (bands at 60 k-points) on 16 vCPUs (AMD EPYC).", "r²SCAN+rVV10+SOC single point with band energies (76 atoms, 8 k-points, bands at 12 k-points): 42 s on 16 vCPUs (AMD EPYC).", "Together these used 1.7 vCPU-hours."]}}